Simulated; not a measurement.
{"formula": "KNaYF5", "space_group": "C2/c", "property": "relaxed structure and formation energy", "method": {"name": "r²SCAN", "program": "dft", "known_error": "On oxides and halides in our tests, it missed measured formation enthalpies by 0.07 eV per atom and volumes by 1% on average. Its competing phases and elements may have used any of our builds. Put on one zero, their energies agreed within 0.13 meV per atom in nine of ten, but about one magnetic run in fifty ended in another state."}, "notes": ["A learned potential took the relaxation's first steps, and DFT finished it. No distortion of lower symmetry was looked for, except any that an order of spins or orbitals brings, so the crystal may be unstable against one.", "The hull is built from a list of measured and predicted phases of these elements, in the same method. Most of those were relaxed by a learned potential and then loosely by DFT, which in a few left the potential's cell as it was.", "In our tests the cohesive energies of 22 transition metals missed by 0.4 eV per atom on average, and a compound carries its elements' errors in proportion.", "A label such as F1 counts that element's sites, in the structure's order.", "The formation energy is relative to bcc K, bcc Na, hcp Y (ferromagnetic in r²SCAN, unlike the real metal; the moments lower that metal by about 40 meV per Y atom) and F₂ molecules.", "Our list of phases has no other structure of this formula, so none was compared.", "The gap of a halide in r²SCAN is typically 25 to 35% too narrow, by our tests."], "structure": {"cell": {"a": 7.282, "b": 10.54, "c": 8.207, "beta": 110.82}, "sites": [["K", "4e", 0, 0.3398, 0.25], ["Na", "4e", 0, 0.6809, 0.25], ["Y", "4a", 0, 0, 0], ["F", "4e", 0, 0.0767, 0.25], ["F", "8f", 0.1067, 0.185, 0.6052], ["F", "8f", 0.1955, 0.4493, 0.9331]], "relaxed_in": "r²SCAN", "before_relaxation": {"source": "a calculated one from the Alexandria database", "space_group": "C2/c", "cell": {"a": 7.276, "b": 10.7, "c": 8.306, "beta": 109.45}, "sites": [["K", "4e", 0, 0.3406, 0.25], ["Na", "4e", 0, 0.6802, 0.25], ["Y", "4a", 0, 0, 0], ["F", "4e", 0, 0.0758, 0.25], ["F", "8f", 0.1068, 0.1836, 0.6046], ["F", "8f", 0.1949, 0.4473, 0.9355]]}}, "values": {"formation_energy_eV_per_atom": -3.666, "energy_above_hull_meV_per_atom": 92, "cohesive_energy_eV_per_atom": 4.97, "band_gap_eV": 7.13, "gap_is_direct": true, "least_direct_gap_eV": 7.13, "density_g_per_cm3": 2.78, "volume_Å3_per_atom": 18.4, "magnetic_order": "none", "dimensions_of_bonding": 3, "is_polar": false, "nearest_neighbours_Å": {"Y–F": 2.15, "Na–F": 2.16, "K–F": 2.69}, "neighbours": {"K": "7 F (5 at 2.69 to 2.78 and 2 at 3.19 Å) [2 more F at 3.57 Å]", "Na": "4 F at 2.16 Å [NaF₄ tetrahedron, angles 98 to 121°]", "Y": "6 F (2 at 2.15, 2 at 2.16 and 2 at 2.21 Å) [YF₆ octahedron, angles 86 to 94°]", "F1": "2 Y at 2.21 Å (137° apart) and 1 K at 2.77 Å", "F2": "1 Na at 2.16 Å, 1 Y at 2.16 Å and 2 K at 2.69 and 3.19 Å", "F3": "1 Y at 2.15 Å, 1 Na at 2.16 Å and 1 K at 2.78 Å"}, "shortest_distances_of_other_pairs_Å": {"K–Na": 3.59, "K–Y": 3.87, "Na–Y": 3.94}, "lowest_mixture_of_other_formulas": [{"formula": "K2YF5", "space_group": "Pnma", "share_of_atoms": 0.5, "formation_energy_eV_per_atom": -3.769, "structure_is_from": "the Materials Project"}, {"formula": "NaYF4", "space_group": "P3", "share_of_atoms": 0.375, "formation_energy_eV_per_atom": -4.011, "structure_is_from": "the Materials Project"}, {"formula": "NaF", "space_group": "Fm-3m", "share_of_atoms": 0.125, "formation_energy_eV_per_atom": -2.951, "structure_is_from": "the Materials Project"}], "energy_above_that_mixture_meV_per_atom": 92}, "notes_on_the_results": {"notes": ["Through its 4 F, Na shares corners with 4 Y. Through its 6 F, Y shares corners with 4 Na and 2 Y (Y–F–Y 137°). That count leaves out K.", "No moments survive from a start with parallel spins.", "The band gap is direct, at Γ."]}, "run_times": {"relaxation_and_ground_state": ["The learned potential PET-MAD, first guess at the structure, which DFT may not use (16 atoms): 8 s on 4 vCPUs (AMD EPYC).", "r²SCAN single point (16 atoms, 30 k-points, spin-polarised): 20 s on 4 vCPUs (Intel Xeon).", "r²SCAN single point (16 atoms, 150 k-points): 12 s on 16 vCPUs (Intel Xeon).", "r²SCAN relaxation (16 atoms, 30 k-points, 8 steps): 9 s on 16 vCPUs (Intel Xeon).", "r²SCAN single point with band energies (16 atoms, 30 k-points, bands at 75 k-points): 15 s on 16 vCPUs (Intel Xeon).", "r²SCAN single point with band energies (16 atoms, 30 k-points, bands at 5 k-points): 14 s on 4 vCPUs (Intel Xeon).", "Together these used 12 vCPU-minutes."]}}